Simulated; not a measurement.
{"formula": "MgSnTeO6", "space_group": "P-31c", "property": "relaxed structure and formation energy", "method": {"name": "r²SCAN", "program": "our DFT code", "known_error": "On oxides and halides in our tests, it missed measured formation enthalpies by 0.07 eV per atom and volumes by 1% on average. Its competing phases and elements may have used any of our builds. Put on one zero, their energies agreed within 0.13 meV per atom in nine of ten, but about one magnetic run in fifty ended in another state."}, "notes": ["A learned potential took the relaxation's first steps, and DFT finished it. No distortion of lower symmetry was looked for, except any that an order of spins or orbitals brings, so the crystal may be unstable against one.", "The values with spin–orbit coupling rest on a further run, with no atom moved. All the others leave it out. In our tests on six compounds, our DFT code and VASP differed by 0.01 eV per atom on average in the coupling's effect on the formation energy.", "The hull is built from a list of measured and predicted phases of these elements, in the same method. Most of those were relaxed by a learned potential and then loosely by DFT, which in a few left the potential's cell as it was.", "The gap of an oxide of Zn, Cd, In or tetravalent Sn in r²SCAN is often half the real one."], "values": {"formation_energy_eV_per_atom": -1.77, "energy_above_hull_meV_per_atom": 57, "cohesive_energy_eV_per_atom": 4.47, "band_gap_eV": 2.05, "gap_is_direct": false, "least_direct_gap_eV": 2.1, "density_g_per_cm3": 6.13, "volume_Å3_per_atom": 11.04, "magnetic_order": "none", "formation_energy_with_spin_orbit_eV_per_atom": -1.759, "band_gap_with_spin_orbit_eV": 2.05, "least_direct_gap_with_spin_orbit_eV": 2.11, "dimensions_of_bonding": 3, "is_polar": false, "nearest_neighbours_Å": {"Te–O": 1.93, "Mg–O": 2.04, "Sn–O": 2.09}, "neighbours": {"Mg": "6 O at 2.04 Å [MgO₆ octahedron, angles 81 to 95°]", "Sn": "6 O at 2.09 Å [SnO₆ octahedron]", "Te": "6 O at 1.93 Å [TeO₆ octahedron]", "O": "1 Te at 1.93 Å, 1 Mg at 2.04 Å and 1 Sn at 2.09 Å"}, "shortest_distances_of_other_pairs_Å": {"Mg–Sn": 3.68}, "lowest_mixture_of_other_formulas": [{"formula": "MgTeO4", "space_group": "P2/c", "share_of_atoms": 0.667, "formation_energy_eV_per_atom": -1.775, "structure_is_from": "the Materials Project"}, {"formula": "SnO2", "space_group": "P4_2/mnm", "share_of_atoms": 0.333, "formation_energy_eV_per_atom": -1.869, "structure_is_from": "the Materials Project"}], "energy_above_that_mixture_meV_per_atom": 36}, "structure": {"cell": {"a": 5.089, "c": 8.858}, "sites": [["Mg", "2c", "1/3", "2/3", 0.25], ["Sn", "2b", 0, 0, 0], ["Te", "2d", "2/3", "1/3", 0.25], ["O", "12i", 0.0181, 0.3511, 0.63]], "relaxed_in": "r²SCAN", "before_relaxation": {"source": "a calculated one from the Alexandria database", "space_group": "P-31c", "cell": {"a": 5.166, "c": 8.96}, "sites": [["Mg", "2c", "1/3", "2/3", 0.25], ["Sn", "2b", 0, 0, 0], ["Te", "2d", "2/3", "1/3", 0.25], ["O", "12i", 0.0171, 0.3519, 0.6299]]}}, "notes_on_the_results": {"notes": ["Through its 6 O, Mg shares edges with 3 Te, and corners with 6 Sn. Through its 6 O, Sn shares corners with 6 Mg and 6 Te. Through its 6 O, Te shares edges with 3 Mg, and corners with 6 Sn.", "The formation energy is relative to hcp Mg, grey Sn, trigonal Te and O₂ molecules.", "The crystal lies 57 meV per atom above another structure of this formula, one built by analogy with a form of MnSnTeO₆, in space group P321. That structure has a formation energy of −1.827 eV per atom and 11.5 Å³ per atom, and is listed with 27 atoms in its primitive cell. On its own mesh of k-points, that structure's gap is 2.9 eV in r²SCAN.", "No moments survive from a start with parallel spins.", "The band gap is indirect, from M to Γ. The least direct gap lies at Γ."]}, "run_times": {"relaxation_and_ground_state": ["The learned potential PET-MAD, first guess at the structure, which DFT may not use (18 atoms): 10 s on 4 vCPUs (AMD EPYC).", "Our DFT code, r²SCAN single point, 3 runs (18 atoms): from 6 s (48 k-points) to 17 s (320 k-points) on 4 vCPUs, summing to 34 s.", "Our DFT code, r²SCAN relaxation (18 atoms, 48 k-points, 5 steps): 10 s on 4 vCPUs (Intel Xeon).", "Our DFT code, r²SCAN single point with band energies, 2 runs (18 atoms, 48 k-points): 8 s (bands at 9 k-points) and 15 s (bands at 51 k-points) on 4 vCPUs (Intel Xeon).", "Our DFT code, r²SCAN+SOC single point with band energies (18 atoms, 48 k-points, bands at 9 k-points): 10 s on 16 vCPUs (AMD EPYC).", "Together these used 7.8 vCPU-minutes."]}}